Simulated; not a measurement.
{"formula": "NaSn2Cl5", "space_group": "Pnnm", "property": "phonon spectrum", "method": {"name": "harmonic phonons by finite displacements in r²SCAN+rVV10", "program": "The DFT code for the forces and phonopy 4.13 for the interpolation, with our own scripts for the force constants and sums", "known_error": "In our tests of r²SCAN on insulators without moments, the highest optical frequency at Γ, without any longitudinal shift, was typically 1.3% from the measured one (91 crystals) and the entropy at 298 K 1.2% (62), with nine in ten within about 6 and 4%, but one soft polar mode was 30% too low."}, "notes": ["The force constants are from frozen waves at 8 distinct wavevectors, on a superlattice that is at least 16 Å across.", "The LO–TO splitting is from Born charges and ε∞ found by perturbation theory with r²SCAN.", "The optical frequencies at Γ are without the shift of the longitudinal modes.", "The sums over the modes are given whether or not the crystal survives to each temperature, and leave out anharmonicity and thermal expansion.", "An instability between the calculated wavevectors could be missed, as could a weak one to a uniform strain.", "The Debye temperature is that of a Debye spectrum with the same mean frequency, and can lie far from the usual one, which rests on the sound waves.", "The dispersion's lines are in the reciprocal axes of the conventional cell, and run from Γ up to the wave that doubles the primitive cell. A point with * is interpolated, which is least sure for the lowest branches, and can make a real mode imaginary. At ζ = 0 the longitudinal modes have their shift for that direction. Only the lowest and the highest modes are listed, and … stands for the rest.", "Wavevectors q are in the reciprocal axes of the conventional cell.", "The values leave out spin–orbit coupling.", "The remaining notes are on the crystal's structure and ground state.", "The gap of a halide in r²SCAN+rVV10 is typically 25 to 35% too narrow, by our tests."], "caution": "The crystal's structure or ground state is in some doubt; see the notes after the results.", "values": {"has_imaginary_modes": false, "highest_frequency_cm-1": 282, "optical_frequencies_at_gamma_cm-1": [26, 36, 36, 38, 44, 44, 48, 49, 52, 54, 55, 56, 56, 56, 58, 59, 62, 65, 66, 67, 72, 74, 78, 78, 79, 80, 82, 84, 84, 86, 88, 89, 91, 96, 97, 102, 102, 104, 107, 109, 114, 114, 115, 123, 125, 127, 131, 131, 135, 137, 139, 142, 145, 147, 147, 149, 150, 155, 159, 160, 161, 161, 162, 165, 168, 171, 174, 180, 184, 185, 187, 189, 191, 192, 192, 195, 199, 201, 203, 204, 209, 209, 219, 222, 238, 238, 239, 251, 254, 256, 260, 265, 266], "highest_longitudinal_frequency_at_gamma_cm-1": 282, "frequencies_at_zone_boundary_cm-1": {"q = (0, 1/2, 0)": [24, 24, 29, 29, 35, 35, 36, 36, 48, 48, 50, 50, 53, 53, 56, 56, 58, 58, 64, 64, 68, 68, 72, 72, 75, 75, 76, 76, 79, 79, 85, 85, 85, 85, 87, 87, 91, 91, 104, 104, 112, 112, 113, 113, 122, 122, 125, 125, 128, 128, 136, 136, 137, 137, 142, 142, 150, 150, 154, 154, 156, 156, 158, 158, 162, 162, 171, 171, 174, 174, 184, 184, 187, 187, 187, 187, 193, 193, 199, 199, 203, 203, 214, 214, 218, 218, 227, 227, 244, 244, 258, 258, 262, 262, 266, 266], "q = (0, 0, 1/2)": [29, 29, 34, 34, 43, 43, 51, 51, 51, 51, 53, 53, 53, 53, 58, 58, 58, 58, 65, 65, 66, 66, 68, 68, 72, 72, 76, 76, 78, 78, 81, 81, 84, 84, 98, 98, 103, 103, 104, 104, 109, 109, 114, 114, 118, 118, 122, 122, 128, 128, 132, 132, 133, 133, 139, 139, 146, 146, 146, 146, 158, 158, 164, 164, 164, 164, 168, 168, 175, 175, 176, 176, 181, 181, 195, 195, 197, 197, 198, 198, 204, 204, 212, 212, 223, 223, 240, 240, 244, 244, 251, 251, 258, 258, 265, 265], "q = (0, 1/2, 1/2)": [30, 30, 37, 37, 40, 40, 44, 44, 48, 48, 52, 52, 56, 56, 63, 63, 63, 63, 67, 67, 67, 67, 71, 71, 72, 72, 74, 74, 76, 76, 82, 82, 88, 88, 92, 92, 95, 95, 107, 107, 109, 109, 114, 114, 120, 120, 121, 121, 124, 124, 128, 128, 136, 136, 141, 141, 143, 143, 152, 152, 159, 159, 163, 163, 166, 166, 166, 166, 175, 175, 177, 177, 180, 180, 195, 195, 196, 196, 200, 200, 203, 203, 212, 212, 224, 224, 232, 232, 245, 245, 256, 256, 259, 259, 262, 262], "q = (1/2, 0, 0)": [31, 31, 32, 32, 36, 36, 41, 41, 49, 49, 52, 52, 57, 57, 58, 58, 60, 60, 62, 62, 67, 67, 68, 68, 69, 69, 73, 73, 80, 80, 86, 86, 86, 86, 94, 94, 95, 95, 100, 100, 107, 107, 107, 107, 114, 114, 130, 130, 130, 130, 131, 131, 131, 131, 143, 143, 148, 148, 149, 149, 161, 161, 161, 161, 167, 167, 172, 172, 177, 177, 180, 180, 182, 182, 191, 191, 200, 200, 200, 200, 205, 205, 206, 206, 213, 213, 214, 214, 247, 247, 256, 256, 261, 261, 279, 279], "q = (1/2, 1/2, 1/2)": [32, 32, 40, 40, 41, 41, 49, 49, 49, 49, 51, 51, 52, 52, 56, 56, 58, 58, 67, 67, 67, 67, 72, 72, 74, 74, 78, 78, 80, 80, 83, 83, 88, 88, 93, 93, 98, 98, 102, 102, 109, 109, 112, 112, 119, 119, 120, 120, 128, 128, 130, 130, 138, 138, 138, 138, 143, 143, 149, 149, 155, 155, 161, 161, 163, 163, 170, 170, 177, 177, 179, 179, 185, 185, 193, 193, 198, 198, 202, 202, 204, 204, 207, 207, 214, 214, 218, 218, 247, 247, 255, 255, 266, 266, 270, 270], "q = (1/2, 1/2, 0)": [33, 33, 34, 34, 34, 34, 37, 37, 48, 48, 55, 55, 56, 56, 57, 57, 61, 61, 65, 65, 66, 66, 69, 69, 71, 71, 74, 74, 77, 77, 86, 86, 88, 88, 91, 91, 98, 98, 99, 99, 106, 106, 108, 108, 115, 115, 122, 122, 129, 129, 133, 133, 135, 135, 142, 142, 150, 150, 156, 156, 156, 156, 159, 159, 166, 166, 171, 171, 174, 174, 182, 182, 184, 184, 190, 190, 200, 200, 200, 200, 205, 205, 206, 206, 212, 212, 214, 214, 247, 247, 257, 257, 260, 260, 278, 278], "q = (1/2, 0, 1/2)": [34, 34, 37, 37, 42, 42, 44, 44, 49, 49, 53, 53, 54, 54, 58, 58, 61, 61, 62, 62, 67, 67, 70, 70, 71, 71, 79, 79, 83, 83, 85, 85, 89, 89, 92, 92, 98, 98, 102, 102, 110, 110, 112, 112, 117, 117, 118, 118, 120, 120, 133, 133, 139, 139, 142, 142, 147, 147, 150, 150, 157, 157, 162, 162, 166, 166, 171, 171, 173, 173, 175, 175, 183, 183, 192, 192, 197, 197, 199, 199, 207, 207, 208, 208, 216, 216, 217, 217, 247, 247, 255, 255, 268, 268, 270, 270]}, "dispersion_cm-1": {"(ζ, 0, 0)": {"ζ = 0": [0, 0, 0, 26, 36, 36, 38, 44, 45, 49, 52, 52, 54, 55, 55, 55, 56, 59, "…", 254, 260, 265, 266, 282], "ζ = 1/4*": [19, 21, 25, 30, 36, 37, 39, 41, 45, 49, 49, 52, 53, 54, 57, 59, "…", 253, 259, 265, 273, 282], "ζ = 1/2": [31, 31, 32, 32, 36, 36, 41, 41, 49, 49, 52, 52, 57, 57, 58, 58, 60, 60, 62, 62, 67, 67, 68, 68, 69, 69, 73, 73, 80, 80, "…", 214, 214, 247, 247, 255, 255, 261, 261, 279, 279]}, "(0, ζ, 0)": {"ζ = 0": [0, 0, 0, 26, 36, 36, 38, 45, 46, 48, 50, 52, 54, 55, 55, 55, 58, 59, "…", 256, 260, 265, 266, 266], "ζ = 1/4*": [13, 15, 19, 28, 34, 37, 39, 41, 44, 50, 50, 51, 54, 55, 55, "…", 257, 261, 264, 266, 266], "ζ = 1/2": [24, 24, 29, 29, 35, 35, 36, 36, 48, 48, 50, 50, 53, 53, 56, 56, 57, 57, 64, 64, 68, 68, 73, 73, 75, 75, 76, 76, 79, 79, "…", 227, 227, 244, 244, 258, 258, 262, 262, 266, 266]}, "(0, 0, ζ)": {"ζ = 0": [0, 0, 0, 26, 36, 36, 38, 44, 45, 48, 49, 52, 54, 55, 55, 55, 56, 59, "…", 256, 256, 260, 265, 266], "ζ = 1/4*": [17, 18, 30, 31, 38, 42, 44, 45, 46, 49, 49, 52, 53, 54, 55, "…", 254, 257, 259, 265, 266], "ζ = 1/2": [29, 29, 35, 35, 43, 43, 51, 51, 51, 51, 53, 53, 53, 53, 58, 58, 58, 58, 65, 65, 66, 66, 68, 68, 72, 72, 76, 76, 78, 78, "…", 240, 240, 244, 244, 251, 251, 258, 258, 265, 265]}}, "density_of_states": {"bin_width_cm-1": 20, "percent_of_modes": [0, 5, 12, 12, 9, 8, 9, 8, 9, 8, 7, 2, 5, 4, 0]}, "mean_frequency_cm-1": 131, "mean_frequency_by_element_cm-1": {"Na": 147, "Sn": 88, "Cl": 144}, "debye_temperature_of_the_mean_frequency_K": 250, "widest_gap_cm-1": 0, "zero_point_energy_meV_per_atom": 24.3, "vibrational_free_energy_meV_per_atom": {"50 K": 23, "100 K": 17, "200 K": -9, "298 K": -46, "600 K": -203, "1000 K": -472}, "vibrational_entropy_J_per_K_mol_atoms": {"50 K": 6.9, "100 K": 17.0, "200 K": 31.5, "298 K": 40.9, "600 K": 57.9, "1000 K": 70.6}, "isochoric_heat_capacity_J_per_K_mol_atoms": {"50 K": 10.7, "100 K": 18.3, "200 K": 22.8, "298 K": 23.9, "600 K": 24.7, "1000 K": 24.9}, "isochoric_specific_heat_at_298_K_J_per_g_K": 0.438, "mean_on_site_force_constant_N_per_m": {"Na": 32, "Sn": 82, "Cl": 52}, "rms_displacement_along_one_axis_at_298_K_Å": {"Na": 0.176, "Sn": 0.15, "Cl": 0.161}, "rms_displacement_along_one_axis_at_0_K_Å": {"Na": 0.078, "Sn": 0.048, "Cl": 0.066}, "rms_displacement_by_axis_at_298_K_Å": {"Na": {"a": 0.206, "b": 0.167, "c": 0.149}, "Sn": {"a": 0.143, "b": 0.149, "c": 0.157}, "Cl": {"a": 0.166, "b": 0.164, "c": 0.152}}}, "structure": {"cell": {"a": 8.155, "b": 11.834, "c": 8.649}, "sites": [["Na", "4e", 0, 0, 0.2484], ["Sn", "4g", 0.0387, 0.3262, 0], ["Sn", "4g", 0.4598, 0.8289, 0], ["Cl", "4f", 0, 0.5, 0.2955], ["Cl", "4g", 0.1625, 0.8996, 0], ["Cl", "4g", 0.3099, 0.439, 0], ["Cl", "8h", 0.1726, 0.2067, 0.2187]], "relaxed_in": "r²SCAN+rVV10", "starting_structure": "a calculated one from the Materials Project"}, "ground_state": {"method": "r²SCAN+rVV10", "program": "dft", "energy_above_hull_meV_per_atom": 0, "magnetic_order": "none"}, "notes_on_the_results": {"notes": ["The zone's boundary is listed only where a wave doubles the cell. The softest mode there has 67% of its kinetic energy on Sn and 30% on Cl, and moves the atoms mostly along c. Sn moves furthest.", "The spectrum has no gap wider than 6 cm⁻¹.", "The remaining notes are on the crystal's structure and ground state.", "Learned potentials relaxed some other structures of this formula and put them higher, and DFT didn't calculate them, so one may still be lower."]}, "run_times": {"this_property": ["r²SCAN+rVV10 single point, 123 runs: from 16 s (32 atoms, 32 k-points) to 1.7 min (64 atoms, 16 k-points) on 16 vCPUs, summing to 2.0 h.", "r²SCAN DFPT permittivity and Born charges with their ground state (32 atoms, 18 k-points, further k-points of its own for the field's response): 75 s on 16 vCPUs (Intel Xeon).", "phonopy, phonon spectrum and thermal properties from given force constants (32 atoms): 11 s on 4 vCPUs (Intel Xeon).", "phonopy, phonon density of states from given force constants (32 atoms): 2 s on 4 vCPUs (Intel Xeon).", "phonopy, phonon dispersion from given force constants (32 atoms): 2 s on 4 vCPUs (Intel Xeon).", "Together these used 32 vCPU-hours."]}}